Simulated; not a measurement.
{"formula": "CdInAsS", "space_group": "R3m", "property": "Bader charges", "method": {"name": "r²SCAN+rVV10, with Bader's analysis of the density", "program": "our DFT code", "known_error": "In our tests on over 100 crystals, our DFT code's and VASP's mean charges of an element differed by 0.01 e in the median, and by about 0.3 e at most, in perchlorates, where our DFT code's match a calculation with all the electrons."}, "notes": ["A Bader charge is not an oxidation state: in a salt it's usually smaller, and in an alloy it also counts how the atoms share the space.", "Our own script averages the atoms' charges, and gives any maximum of the density on a bond between two like atoms of a non-metal or metalloid to those atoms."], "caution": "The crystal's structure or ground state is in some doubt; see the notes after the results.", "structure": {"cell": {"a": 4.232, "c": 20.628}, "sites": [["Cd", "3a", 0, 0, 0], ["In", "3a", 0, 0, 0.4981], ["As", "3a", 0, 0, 0.8733], ["S", "3a", 0, 0, 0.3753]], "relaxed_in": "r²SCAN+rVV10", "starting_structure": "a calculated one, made by putting other elements into a structure from the Materials Project or the Crystallography Open Database and relaxing it with the learned potential PET-OMat"}, "values": {"mean_charges_e": {"Cd": 0.84, "In": 0.94, "As": -0.83, "S": -0.95}, "mean_basin_volumes_Å3": {"Cd": 22.0, "In": 22.0, "As": 32.4, "S": 30.3}}, "ground_state": {"method": "r²SCAN+rVV10", "program": "our DFT code", "energy_above_hull_meV_per_atom": 20, "magnetic_order": "none"}, "notes_on_the_results": {"notes": ["The remaining notes are on the crystal's structure and ground state.", "At its size, the gap in r²SCAN+rVV10 is typically 20 to 40% too narrow, by our tests, and can be under half the real one."]}, "run_times": {"this_property": ["Our DFT code, r²SCAN+rVV10 single point with Bader charges (4 atoms, 392 k-points): 12 s on 4 vCPUs (AMD EPYC)."]}}